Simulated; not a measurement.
{"formula": "Bi25TiO39", "space_group": "P1", "property": "orbital make-up of the electronic states", "method": {"name": "r²SCAN+U (U = 1.4 eV on Ti), with Löwdin's projections of the states", "program": "our DFT code", "known_error": "In our tests on eleven compounds of Cr to Ni, VASP's U, which acts on other orbitals than our DFT code's, gave the d states 1 to 9 points more of the valence edge, in one made the lowest empty state another band's, and moved the d states' centre up by up to 0.4 eV and the anion's p down by up to 0.6 in the five where those were compared, while another choice of orbitals often changes a share by 10 to 60% of itself."}, "notes": ["Our DFT code projects the states on free atoms' orbitals, made orthogonal by Löwdin's method, and our own script averages over energy, so counts and shares are approximate.", "A shell's centre is the mean energy of the middle 80% of its filled states, over all its element's atoms, and its marks are the means around their 10% and 90% points. Its count includes its share of the bonds, so a formally empty shell has one too.", "What a shell has below the lowest energy that is counted, as in the 2s bands of N, O and F, is left out, so its count can be short.", "Energies are from the Fermi level, and states are counted down to −12 eV, or −17 for Bi 6s. A shell may have gaps between its marks, so its centre is a mean and needn't be a level. Weight in a distant band can pull a mark far out, and the centre too.", "The U lowers the filled states of the shell that it acts on and raises the empty ones, so these figures depend on its size.", "Densities of states are of both spins, and are converged to about 5%, except beside narrow peaks and in dips. Those at the Fermi level are averaged over about 0.1 eV, so beside a steep edge they take in its tail.", "The rest of the states lies in shells that aren't named, such as most elements' outer s, or in no orbital, as between the atoms. Most metals' empty p shells aren't projected on, so their neighbours' counts and shares take in part of that weight.", "These states are calculated without spin–orbit coupling, which would split Bi 6p."], "caution": "The crystal's structure or ground state is in some doubt; see the notes after the results.", "structure": {"cell": {"a": 8.909, "b": 8.923, "c": 14.449, "alpha": 90.44, "beta": 90.34, "gamma": 109.71}, "sites": [["Bi", "1a", 0, 0, 0], ["Bi", "1a", -0.0019, 0.3501, 0.5143], ["Bi", "1a", 0.0425, 0.6961, 0.6658], ["Bi", "1a", 0.0959, 0.6374, 0.9165], ["Bi", "1a", 0.1574, 0.8446, 0.1875], ["Bi", "1a", 0.2143, 0.2024, 0.3424], ["Bi", "1a", 0.2558, 0.7659, 0.4358], ["Bi", "1a", 0.2984, 0.4466, 0.7537], ["Bi", "1a", 0.3246, 0.3794, 0.0095], ["Bi", "1a", 0.3521, 0.0641, 0.8396], ["Bi", "1a", 0.4224, 0.6042, 0.2429], ["Bi", "1a", 0.4951, 0.8429, 0.0167], ["Bi", "1a", 0.4964, 0.8645, 0.6579], ["Bi", "1a", 0.506, 0.5159, 0.4958], ["Bi", "1a", 0.5328, 0.1885, 0.1709], ["Bi", "1a", 0.5946, 0.1382, 0.4192], ["Bi", "1a", 0.6678, 0.3504, 0.6885], ["Bi", "1a", 0.7087, 0.7121, 0.8291], ["Bi", "1a", 0.7485, 0.5932, 0.0746], ["Bi", "1a", 0.7642, 0.2524, 0.9343], ["Bi", "1a", 0.7907, 0.9398, 0.2563], ["Bi", "1a", 0.8476, 0.562, 0.3361], ["Bi", "1a", 0.848, 0.8944, 0.5082], ["Bi", "1a", 0.9375, 0.1122, 0.737], ["Bi", "1a", 0.9918, 0.3487, 0.1675], ["Ti", "1a", 0.267, 0.1175, 0.5892], ["O", "1a", 0.0208, 0.6237, 0.4605], ["O", "1a", 0.0792, 0.3201, 0.0349], ["O", "1a", 0.1558, 0.0221, 0.692], ["O", "1a", 0.1647, 0.0185, 0.4849], ["O", "1a", 0.1898, 0.6908, 0.7786], ["O", "1a", 0.1964, 0.1618, 0.9036], ["O", "1a", 0.2063, 0.6772, 0.2707], ["O", "1a", 0.2634, 0.847, 0.9697], ["O", "1a", 0.2694, 0.7342, 0.5912], ["O", "1a", 0.2791, 0.368, 0.2215], ["O", "1a", 0.2809, 0.3268, 0.5914], ["O", "1a", 0.3163, 0.0491, 0.2799], ["O", "1a", 0.3296, 0.5366, 0.9018], ["O", "1a", 0.328, 0.5555, 0.4155], ["O", "1a", 0.3888, 0.6147, 0.0907], ["O", "1a", 0.4602, 0.31, 0.4001], ["O", "1a", 0.4619, 0.3114, 0.785], ["O", "1a", 0.4688, 0.1043, 0.5958], ["O", "1a", 0.471, 0.9353, 0.1467], ["O", "1a", 0.5088, 0.6217, 0.7121], ["O", "1a", 0.5219, 0.127, 0.9569], ["O", "1a", 0.589, 0.8267, 0.5317], ["O", "1a", 0.6606, 0.5223, 0.2057], ["O", "1a", 0.688, 0.1849, 0.279], ["O", "1a", 0.6977, 0.6631, 0.4021], ["O", "1a", 0.7146, 0.1798, 0.7709], ["O", "1a", 0.7639, 0.2405, 0.0914], ["O", "1a", 0.7633, 0.3468, 0.4714], ["O", "1a", 0.7808, 0.8345, 0.0921], ["O", "1a", 0.7931, 0.8719, 0.72], ["O", "1a", 0.812, 0.5491, 0.7793], ["O", "1a", 0.8244, 0.0454, 0.9175], ["O", "1a", 0.8324, 0.0431, 0.4009], ["O", "1a", 0.884, 0.1191, 0.591], ["O", "1a", 0.9526, 0.8003, 0.9041], ["O", "1a", 0.9601, 0.8102, 0.2868], ["O", "1a", 0.9727, 0.4384, 0.646], ["O", "1a", 0.9832, 0.6141, 0.1026], ["O", "1a", 0.997, 0.1116, 0.2093]], "relaxed_in": "r²SCAN+U (U = 1.4 eV on Ti)", "starting_structure": "a guess, made by putting other elements into another crystal's structure, and relaxing or resizing it with learned potentials"}, "values": {"filled_shells": {"Bi 6s": {"electrons_per_atom": 1.7, "centre_eV": -11.13, "lower_mark_eV": -13.0, "upper_mark_eV": -4.0}, "Bi 6p": {"electrons_per_atom": 1.4, "centre_eV": -6.19, "lower_mark_eV": -7.6, "upper_mark_eV": -3.9}, "Ti 3d": {"electrons_per_atom": 2.0, "centre_eV": -5.45, "lower_mark_eV": -7.0, "upper_mark_eV": -4.1}, "O 2p": {"electrons_per_atom": 4.8, "centre_eV": -5.18, "lower_mark_eV": -7.3, "upper_mark_eV": -3.6}}, "states_at_the_fermi_level_per_eV_per_atom": 0.13, "mean_states_per_eV_per_atom_in_ranges_from_the_fermi_level": {"−1.5 to 0 eV": 0.011, "−0.3 to 0 eV": 0.053, "0 to 0.3 eV": 0.18, "0 to 1.5 eV": 0.33}, "shares_at_the_fermi_level_percent": {"Bi 6p": 65, "O 2p": 14, "Bi 6s": 5, "Ti 3d": 1, "the rest": 16}, "states_at_the_fermi_level_per_eV_per_atom_of_its_element": {"Bi 6s": 0.015, "Bi 6p": 0.21, "Ti 3d": 0.042, "O 2p": 0.03}}, "ground_state": {"method": "r²SCAN+U", "program": "our DFT code", "energy_above_hull_meV_per_atom": 23, "magnetic_order": "none"}, "notes_on_the_results": {"notes": ["Within 1.5 eV of the Fermi level the density of states, per eV and atom and averaged over about 0.1 eV, is highest (0.52) at +1.45 eV. Unaveraged, it is under 0.002, as in a gap or a very light band, from about −2.93 to −0.23 eV.", "The remaining notes are on the crystal's structure and ground state.", "The ground state's Fermi level lies about 0.2 eV above a gap of about 2.8 eV, with 1 electron between them for every 65 atoms. A functional without exact exchange, or a high symmetry, can spread out a carrier that the real crystal traps.", "The crystal comes out as a metal with its U, which suits insulators: a U favours moments, and an order of charges or orbitals that would open a gap can be missed."]}, "run_times": {"this_property": ["Our DFT code, r²SCAN+U single point with density of states (65 atoms, 75 k-points, 320-point k-mesh for the density of states): 33 min on 32 vCPUs (Intel Xeon)."]}}